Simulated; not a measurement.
{"formula": "Cd2Sn2As3P", "space_group": "C2", "property": "band gap", "method": {"name": "HSE06, without phonons or spin–orbit coupling, but for the values that name the coupling", "program": "dft"}, "notes": ["The change that spin–orbit coupling makes to the gap is from HSE06 made self-consistent with it.", "In our tests on 16 gaps under 4 eV, HSE06 with the coupling was 0.2 eV narrower than measured on average, and it can be 1 eV narrower in an ionic crystal.", "The remaining notes are on the crystal's structure and ground state.", "The ground state's two gaps alone don't show whether spin–orbit coupling has inverted the bands."], "structure": {"cell": {"a": 13.291, "b": 6.078, "c": 6.043, "beta": 116.79}, "sites": [["Cd", "4c", 0.1204, 0, 0.8606], ["Sn", "4c", 0.1243, 0.4886, 0.3774], ["As", "2a", 0, 0.7381, 0], ["As", "4c", 0.2502, 0.7404, 0.7494], ["P", "2b", 0, 0.2542, 0.5]], "relaxed_in": "r²SCAN+rVV10", "starting_structure": "a calculated one from the Open Quantum Materials Database"}, "values": {"band_gap_eV": 0.51, "gap_type": "direct", "valence_top_at": "Γ", "conduction_bottom_at": "Γ", "least_direct_gap_eV": 0.51, "band_gap_with_spin_orbit_eV": 0.44, "least_direct_gap_with_spin_orbit_eV": 0.44}, "ground_state": {"method": "r²SCAN+rVV10", "program": "dft", "energy_above_hull_meV_per_atom": 2, "band_gap_eV": 0.17, "band_gap_with_spin_orbit_eV": 0.12, "magnetic_order": "none"}, "notes_on_the_results": {"on_the_method": {"known_error": "In our tests on 27 semiconductors to which it gave under 1 eV, HSE06 missed the measured gap by 0.2 eV on average."}}, "run_times": {"this_property": ["HSE06 single point, 3 runs (8 atoms): from 31 s (42 k-points) to 46 s (75 k-points) on 16 vCPUs, summing to 1.8 min.", "HSE06 single point with band energies, 3 runs (8 atoms, bands at 5 k-points): from 44 s (32 k-points) to 2.4 min (75 k-points) on 16 vCPUs, summing to 4.1 min.", "HSE06+SOC single point (8 atoms, 42 k-points): 4.5 min on 16 vCPUs (AMD EPYC).", "HSE06+SOC single point with band energies (8 atoms, 42 k-points, bands at 5 k-points): 5.8 min on 16 vCPUs (AMD EPYC).", "Together these used 4.3 vCPU-hours."]}}